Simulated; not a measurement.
{"formula": "Sr4CaMg5", "space_group": "P4/mmm", "property": "Bader charges", "method": {"name": "r²SCAN, with Bader's analysis of the density", "program": "our DFT code", "known_error": "In our tests on over 100 crystals, our DFT code's and VASP's mean charges of an element differed by 0.01 e in the median, and by about 0.3 e at most, in perchlorates, where our DFT code's match a calculation with all the electrons."}, "notes": ["A Bader charge is not an oxidation state: in a salt it's usually smaller, and in an alloy it also counts how the atoms share the space.", "Our own script averages the atoms' charges, and gives any maximum of the density on a bond between two like atoms of a non-metal or metalloid to those atoms.", "Electrons between the atoms, as in an electride, count as an atom's unless the density has a maximum there."], "values": {"mean_charges_e": {"Sr": 1.14, "Ca": 1.2, "Mg": -1.15}, "mean_basin_volumes_Å3": {"Sr": 25.6, "Ca": 18.9, "Mg": 47.4}}, "structure": {"cell": {"a": 4.143, "c": 20.873}, "sites": [["Sr", "2g", 0, 0, 0.1927], ["Sr", "2g", 0, 0, 0.3974], ["Ca", "1a", 0, 0, 0], ["Mg", "1d", 0.5, 0.5, 0.5], ["Mg", "2h", 0.5, 0.5, 0.0876], ["Mg", "2h", 0.5, 0.5, 0.2954]], "relaxed_in": "r²SCAN", "starting_structure": "a calculated one from the Alexandria database"}, "ground_state": {"method": "r²SCAN", "program": "our DFT code", "energy_above_hull_meV_per_atom": 38, "magnetic_order": "none"}, "run_times": {"this_property": ["Our DFT code, r²SCAN single point with Bader charges (10 atoms, 288 k-points): 24 s on 4 vCPUs (AMD EPYC)."]}}